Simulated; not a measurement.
{"formula": "Ti3VSn2N2", "space_group": "P3m1", "property": "relaxed structure and formation energy", "method": {"name": "r²SCAN", "program": "dft", "known_error": "On magnetic metals in our tests, it missed measured formation enthalpies by 0.08 eV per atom and volumes by 2% on average. Its competing phases and elements may have used any of our builds. Put on one zero, their energies agreed within 0.13 meV per atom in nine of ten, but about one magnetic run in fifty ended in another state."}, "notes": ["A learned potential took the relaxation's first steps, and DFT finished it. No distortion of lower symmetry was looked for, except any that an order of spins or orbitals brings, so the crystal may be unstable against one.", "The values with spin–orbit coupling rest on a further run, with no atom moved and the spins started along c. All the others leave it out.", "The hull is built from a list of measured and predicted phases of these elements, in the same method. Most of those were relaxed by a learned potential and then loosely by DFT, which in a few left the potential's cell as it was.", "In our tests the cohesive energies of 22 transition metals missed by 0.4 eV per atom on average, and a compound carries its elements' errors in proportion.", "The states at the Fermi level are averaged over about 0.1 eV.", "A label such as Ti1 counts that element's sites, in the structure's order.", "Our list of phases has no other structure of this formula, so none was compared.", "r²SCAN can give a metal moments that are too large, or that the real one lacks, and can choose the wrong order."], "caution": "Some of these results are doubtful; see the notes after them.", "values": {"formation_energy_eV_per_atom": -1.042, "energy_above_hull_meV_per_atom": 67, "cohesive_energy_eV_per_atom": 5.4, "band_gap_eV": 0.0, "states_at_fermi_level_per_eV_per_atom": 0.58, "unenhanced_sommerfeld_coefficient_mJ_per_K2_per_mol_of_atoms": 1.37, "density_g_per_cm3": 6.72, "volume_Å3_per_atom": 14.22, "magnetic_order": "antiferromagnetic", "kind_of_order_is_decided_in_this_method": true, "net_moment_μB_per_formula_unit": 0.0, "formation_energy_with_spin_orbit_eV_per_atom": -1.042, "band_gap_with_spin_orbit_eV": 0.0, "states_at_fermi_level_with_spin_orbit_per_eV_per_atom": 0.58, "dimensions_of_bonding": 3, "is_polar": true, "nearest_neighbours_Å": {"V–N": 2.05, "Ti–N": 2.09, "V–Sn": 2.87, "Ti–Sn": 2.94}, "neighbours": {"Ti1": "3 N at 2.09 Å, 3 V at 2.67 Å, 3 Sn at 2.95 Å and 6 Ti at 3.16 Å", "Ti2 and Ti3": "3 N at 2.10 Å, 9 Ti (3 at 2.77 and 6 at 3.16 Å) and 3 Sn at 2.94 to 2.95 Å", "V": "3 N at 2.05 Å, 3 Ti at 2.67 Å, 3 Sn at 2.87 Å and 6 V at 3.16 Å", "Sn1": "3 V at 2.87 Å, 3 Ti at 2.95 Å and 6 Sn at 3.16 Å [anticuboctahedron]", "Sn2": "6 Ti (3 at 2.94 and 3 at 2.95 Å) and 6 Sn at 3.16 Å [anticuboctahedron]", "N1": "6 Ti at 2.10 Å [NTi₆ octahedron, angles 83 to 98°]", "N2": "3 V at 2.05 Å and 3 Ti at 2.09 Å [NV₃Ti₃ octahedron, angles 80 to 101°]"}, "lowest_mixture_of_other_formulas": [{"formula": "Ti6N5", "space_group": "C2/m", "share_of_atoms": 0.55, "formation_energy_eV_per_atom": -1.854, "structure_is_from": "Alexandria"}, {"formula": "TiV2Sn", "space_group": "Fm-3m", "share_of_atoms": 0.25, "formation_energy_eV_per_atom": -0.32, "structure_is_from": "our own calculations"}, {"formula": "Sn", "share_of_atoms": 0.169}, {"formula": "Ti2Sn3", "space_group": "Cmce", "share_of_atoms": 0.031, "formation_energy_eV_per_atom": -0.303, "structure_is_from": "the Materials Project"}], "energy_above_that_mixture_meV_per_atom": 67}, "structure": {"cell": {"a": 3.156, "c": 13.185}, "sites": [["Ti", "1a", 0, 0, 0], ["Ti", "1a", 0, 0, 0.3503], ["Ti", "1b", "1/3", "2/3", 0.5086], ["V", "1b", "1/3", "2/3", 0.8524], ["Sn", "1a", 0, 0, 0.6843], ["Sn", "1b", "1/3", "2/3", 0.1758], ["N", "1c", "2/3", "1/3", 0.4297], ["N", "1c", "2/3", "1/3", 0.923]], "relaxed_in": "r²SCAN", "before_relaxation": {"source": "a calculated one, made by putting other elements into a structure from the Materials Project or the Crystallography Open Database and relaxing it with the learned potential PET-OMat", "space_group": "P3m1", "cell": {"a": 3.146, "c": 13.335}, "sites": [["Ti", "1a", 0, 0, 0], ["Ti", "1a", 0, 0, 0.3471], ["Ti", "1b", "1/3", "2/3", 0.5099], ["V", "1b", "1/3", "2/3", 0.8497], ["Sn", "1a", 0, 0, 0.6839], ["Sn", "1b", "1/3", "2/3", 0.175], ["N", "1c", "2/3", "1/3", 0.4283], ["N", "1c", "2/3", "1/3", 0.9219]]}}, "notes_on_the_results": {"notes": ["Through its 3 N, Ti1 shares edges with 3 V, and corners with 6 Ti (Ti–N–Ti 98°) and 3 V. Through their 3 N, Ti2 and Ti3 each share edges with 3 Ti, and corners with 9 Ti (Ti–N–Ti 97 to 180°). Through its 3 N, V shares edges with 3 Ti, and corners with 3 Ti and 6 V (V–N–V 101°). That count leaves out Sn.", "The formation energy is relative to ω-Ti (lower in r²SCAN than its usual form), bcc V, grey Sn and N₂ molecules.", "In its magnetic order, a distortion shifts atoms by up to 0.02 Å, which is averaged out in the structure that is given."]}, "run_times": {"relaxation_and_ground_state": ["r²SCAN single point, 7 runs: from 9 s (8 atoms, 288 k-points, light settings) to 41 s (16 atoms, 144 k-points, spin-polarised, light settings) on 4 vCPUs (AMD EPYC), summing to 2.7 min.", "r²SCAN single point, 13 runs (spin-polarised): from 14 s (8 atoms, 972 k-points) to 4.6 min (32 atoms, 400 k-points) on 16 vCPUs (AMD EPYC), summing to 14 min.", "r²SCAN relaxation, 10 runs: from 10 s (8 atoms, 432 k-points, 5 steps) to 9.8 min (32 atoms, 108 k-points, spin-polarised, 13 steps) on 16 vCPUs (AMD EPYC), summing to 16 min.", "r²SCAN single point with band energies (32 atoms, 400 k-points, bands at 248 k-points, spin-polarised): 6.0 min on 16 vCPUs (AMD EPYC).", "r²SCAN single point with density of states (32 atoms, 50 k-points, 400-point k-mesh for the density of states, spin-polarised): 3.0 min on 16 vCPUs (AMD EPYC).", "r²SCAN+SOC single point with density of states (32 atoms, 50 k-points, 400-point k-mesh for the density of states): 8.9 min on 16 vCPUs (AMD EPYC).", "Together these used 13 vCPU-hours."]}}